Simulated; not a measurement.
{"series": "The residual resistivity of TaN (WC type) with Si on sites of Ta", "what_changes": "their number", "about": "These values are gathered from the members' own records, and the series may have further members that aren't given here. A pair of members is compared in the methods that have both. The methods disagree on it if two put it in opposite orders, each by more than any stated margin, and it's otherwise too close to tell if one is within that margin. Signs are counted likewise. A percentage is null where the mean size is within the margin. Agreement between methods doesn't show that they're right.", "quantities": [{"quantity": "the residual resistivity, in µΩ·cm", "methods_and_checks": ["The Kubo–Greenwood formula on plane-wave DFT in VASP, with our own extrapolation from an added scattering rate η to none, in three random supercells of about 200 sites, with their atoms at rest after relaxations by a learned potential and then PBEsol. The cells' scatter leaves a value unsure by several per cent or more, in all the methods alike, so close members' order is unsure. We didn't calculate whether a crystal would hold so much disorder. We compared about 680 of our results with about 3 defects for each 100 sites, in PBEsol, with the dilute limit by another method and program, which they needn't match exactly. In hosts with ample carriers, about 530 defects with no spin gave a median of 0.99 times that limit, with four fifths between 0.78 and 1.22 times, and all between 0.3 and 2.5. Another 70 weak scatterers, whose limit is under 5 µΩ·cm, gave 0.8 to 2.3 times, and 34 that were run with spin 0.2 to 1.9. In semimetals and other hosts with few carriers, 46 gave 0.1 to 3.3 times. That leaves out the cases that we call unresolved and ten whose guests lay in another place, and no larger amount was compared. The functionals share these errors, so their spread is no bound on them. This method narrowly passed its lab check on crystals. r²SCAN (or PBEsol, for three with moments) was off by a factor of 1.32 on average, where our limit for passing is 1.35, against the measured residual resistivities of 21 crystals with 2 to 26% of vacancies or solutes. It gave 0.6 to 1.3 times the measured value, but 3.5 times for one nitride whose perfect crystal is unstable. It put in the right order all ten pairs that differ only in amount, and whose measured values differ by over 20%. None had interstitials or exchanged atoms, and none was of NiAl, TiN, Ru, Mo, Rh or Ir."], "members": [{"member": "2.9 for each 100 of all its sites, which is 6% of its Ta sites", "note": "This method couldn't resolve the resistivity, so none is given. The perfect crystal should give zero, but on average over the functionals it gives over half as much as these cells, as the fit can take low transitions between a crystal's own bands for scattering."}, {"member": "5.9 for each 100 of all its sites, which is 12% of its Ta sites", "note": "In r²SCAN the cells differ so much that the value is over 15% unsure. In r²SCAN, PBEsol and LDA the cells have so few levels near the Fermi level that the extrapolation is doubtful. The perfect crystal should give zero, but gives 270 µΩ·cm in r²SCAN, 180 µΩ·cm in PBEsol and 180 µΩ·cm in LDA, as the fit can take low transitions between a crystal's own bands for scattering. So the method may not resolve this value, which could be much too high. The perfect crystal has few or slow carriers, which so few k-points sample poorly, so with few or weak defects the value may be off severalfold.", "r²SCAN": 675.0, "PBEsol": 620.0, "LDA": 623.0}, {"member": "11.8 for each 100 of all its sites, which is 24% of its Ta sites", "note": "In r²SCAN the cells differ so much that the value is over 15% unsure. The perfect crystal should give zero, but gives 270 µΩ·cm in r²SCAN, 180 µΩ·cm in PBEsol and 180 µΩ·cm in LDA, as the fit can take low transitions between a crystal's own bands for scattering. So the method may not resolve this value, which could be much too high. The perfect crystal has few or slow carriers, which so few k-points sample poorly, so with few or weak defects the value may be off severalfold. In the relaxation up to 14 of a cell's atoms on sites moved by over 0.6 Å, so many of its defects may have changed their form, and the name says only how they began.", "r²SCAN": 606.0, "PBEsol": 533.0, "LDA": 532.0}], "agreement": {"margin": 2.0, "all methods": {"on_each_member's_sign": {"agree": 2, "disagree": 0}, "on_each_pair's_order": {"agree": 1, "disagree": 0}}, "PBEsol against r²SCAN": {"on_each_member's_sign": {"agree": 2, "disagree": 0}, "on_each_pair's_order": {"agree": 1, "disagree": 0}, "mean_difference": -64.0, "mean_absolute_difference_as_percent_of_the_mean_size": 10.0, "mean_absolute_difference_in_changes_between_members_as_percent_of_their_mean_size": 26.1}, "LDA against r²SCAN": {"on_each_member's_sign": {"agree": 2, "disagree": 0}, "on_each_pair's_order": {"agree": 1, "disagree": 0}, "mean_difference": -63.0, "mean_absolute_difference_as_percent_of_the_mean_size": 9.8, "mean_absolute_difference_in_changes_between_members_as_percent_of_their_mean_size": 31.9}}}]}